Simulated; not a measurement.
{"formula": "BaAg2GeSe4", "space_group": "I222", "property": "infrared spectrum", "method": {"name": "r²SCAN+rVV10, from the harmonic vibrations at Γ and the Born charges, with the response to a field in r²SCAN", "program": "dft", "known_error": "In our tests of r²SCAN on 200 measured infrared and Raman lines of 41 crystals, half of the frequencies were within 1.6% and nine in ten within 7%, soft ones worst, but no intensity was compared with a measurement."}, "notes": ["By symmetry, the optical modes are 4A, seen in Raman spectra alone; and 5B1 + 6B2 + 6B3, seen in both Raman and infrared spectra.", "Only a few kinds of bond are examined in naming a mode's motion, so it may also stretch others.", "The lines are at their harmonic, transverse frequencies. Stability away from Γ wasn't calculated. Intensities are areas, averaged over directions and for a mole of the formula as it's written. A relative one has the largest as 100, and is null where symmetry forbids the line. Brackets give the direction of the field that is absorbed. Only the main shares of the kinetic energy are given.", "The remaining notes are on the crystal's structure and ground state.", "r²SCAN+rVV10 puts Cu's and Ag's filled d levels too high, so such a compound's gap is typically 0.6 to 1.1 eV too narrow, and can close."], "values": {"infrared_active_lines": 17, "strongest_line_cm-1": 273, "its_intensity_km_per_mol": 214, "total_intensity_km_per_mol": 1101, "highest_polar_longitudinal_frequency_cm-1": 289, "lines": [{"frequency_cm-1": 34, "symmetry": "B3 (∥ a)", "relative_intensity": 0, "raman_active": true, "kinetic_energy": "Ba 40%, Se 35%, Ag 25%"}, {"frequency_cm-1": 41, "symmetry": "B2 (∥ b)", "relative_intensity": 1, "raman_active": true, "kinetic_energy": "Ag 44%, Se 31%, Ba 23%"}, {"frequency_cm-1": 44, "symmetry": "B1 (∥ c)", "relative_intensity": 3, "raman_active": true, "kinetic_energy": "Ag 69%, Se 15%"}, {"frequency_cm-1": 52, "symmetry": "B3 (∥ a)", "relative_intensity": 6, "raman_active": true, "kinetic_energy": "Ag 78%"}, {"frequency_cm-1": 55, "symmetry": "A", "relative_intensity": null, "raman_active": true, "kinetic_energy": "Ag 100%"}, {"frequency_cm-1": 66, "symmetry": "B2 (∥ b)", "relative_intensity": 41, "raman_active": true, "kinetic_energy": "Ag 48%, Se 31%, Ba 16%"}, {"frequency_cm-1": 86, "symmetry": "B2 (∥ b)", "relative_intensity": 1, "raman_active": true, "kinetic_energy": "Se 36%, Ag 34%, Ge 20%"}, {"frequency_cm-1": 94, "symmetry": "B1 (∥ c)", "relative_intensity": 27, "raman_active": true, "kinetic_energy": "Ba 52%, Se 30%, Ge 16%"}, {"frequency_cm-1": 108, "symmetry": "B3 (∥ a)", "relative_intensity": 30, "raman_active": true, "kinetic_energy": "Se 56%, Ba 38%"}, {"frequency_cm-1": 114, "symmetry": "B2 (∥ b)", "relative_intensity": 27, "raman_active": true, "kinetic_energy": "Se 65%, Ba 33%"}, {"frequency_cm-1": 115, "symmetry": "A", "relative_intensity": null, "raman_active": true, "kinetic_energy": "Se 100%"}, {"frequency_cm-1": 124, "symmetry": "B3 (∥ a)", "relative_intensity": 5, "raman_active": true, "kinetic_energy": "Se 56%, Ge 24%, Ag 20%"}, {"frequency_cm-1": 135, "symmetry": "B1 (∥ c)", "relative_intensity": 5, "raman_active": true, "kinetic_energy": "Se 93%"}, {"frequency_cm-1": 146, "symmetry": "A", "relative_intensity": null, "raman_active": true, "kinetic_energy": "Se 100%"}, {"frequency_cm-1": 149, "symmetry": "B1 (∥ c)", "relative_intensity": 48, "raman_active": true, "kinetic_energy": "Se 78%"}, {"frequency_cm-1": 187, "symmetry": "B3 (∥ a)", "relative_intensity": 45, "raman_active": true, "kinetic_energy": "Se 53%, Ag 47%"}, {"frequency_cm-1": 193, "symmetry": "B2 (∥ b)", "relative_intensity": 26, "raman_active": true, "kinetic_energy": "Se 52%, Ag 43%"}, {"frequency_cm-1": 206, "symmetry": "A", "relative_intensity": null, "raman_active": true, "kinetic_energy": "Se 100%"}, {"frequency_cm-1": 272, "symmetry": "B1 (∥ c)", "relative_intensity": 74, "raman_active": true, "kinetic_energy": "Ge 59%, Se 41%", "motion": "stretches Ge–Se"}, {"frequency_cm-1": 273, "symmetry": "B3 (∥ a)", "relative_intensity": 100, "raman_active": true, "kinetic_energy": "Ge 56%, Se 44%", "motion": "stretches Ge–Se"}, {"frequency_cm-1": 279, "symmetry": "B2 (∥ b)", "relative_intensity": 75, "raman_active": true, "kinetic_energy": "Ge 58%, Se 42%", "motion": "stretches Ge–Se"}]}, "structure": {"cell": {"a": 7.05, "b": 7.276, "c": 8.221}, "sites": [["Ag", "4i", 0, 0, 0.3148], ["Ba", "2b", 0.5, 0, 0], ["Ge", "2d", 0, 0.5, 0], ["Se", "8k", 0.1927, 0.3081, 0.8377]], "relaxed_in": "r²SCAN+rVV10", "starting_structure": "a measured one from the Crystallography Open Database"}, "ground_state": {"method": "r²SCAN+rVV10", "program": "dft", "energy_above_hull_meV_per_atom": 0, "magnetic_order": "none"}, "notes_on_the_results": {"notes": ["The Born charges, as means over directions and each element's atoms, are 1.10 for Ag, 2.80 for Ba, 2.66 for Ge and −1.92 for Se. A line's dipole needn't follow from the mean Born charges, since their principal values run from 0.62 to 1.46 for Ag and from −2.45 to −1.46 for Se."]}, "run_times": {"this_property": ["r²SCAN+rVV10 finite-difference Γ-point phonons with their ground state (8 atoms, 192 k-points): 1.7 min on 16 vCPUs (AMD EPYC).", "r²SCAN DFPT permittivity and Born charges with their ground state (8 atoms, 192 k-points, further k-points of its own for the field's response): 75 s on 16 vCPUs (AMD EPYC).", "Together these used 47 vCPU-minutes."]}}